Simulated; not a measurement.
{"material": "amorphous C₅₀Si₅₀ at 2.539 g/cm³", "nominal_atomic_percent": {"C": 50.0, "Si": 50.0}, "how_its_cells_were_made": "Learned potentials (NEPs) cooled 6 melts of about 100 atoms (starting temperature 3500 to 4000 K) at 8.4 to 140 K/ps, at the stated density. Of several coolings of each, the amorphous one of lowest energy was annealed by the learned potential PET-MAD. The amorphous ones were 6 from the NEP fitted to PBEsol. VASP, in r²SCAN+rVV10 without spin, then relaxed each glass's atoms at 0 K. Springs hindered gas molecules from forming while it was hot. The density is an input. So fast a quench leaves far more dangling bonds than a real film has, and the composition may really crystallise or unmix.", "cell": "Number 5 of 6. One cell's values scatter about the glass's.", "atoms_in_the_cell": {"C": 50, "Si": 50}, "structure": {"method": "A learned potential's quench, last relaxed in r²SCAN+rVV10 by our DFT code.", "cubic_cell_side_angstrom": 10.945, "positions_angstrom": {"C": [[1.13, 2.69, 8.47], [6.13, 6.01, 9.01], [0.5, 8.93, 3.69], [4.52, 1.93, 4.51], [5.9, 2.21, 1.53], [0.36, 6.86, 9.25], [0.95, 5.3, 6.68], [1.96, 0.62, 2.94], [7.74, 1.64, 5.26], [5.62, 10.24, 0.28], [3.17, 6.88, 7.44], [3.42, 4.78, 4.91], [1.9, 4.94, 10.34], [1.91, 2.01, 5.63], [5.13, 0.34, 10.12], [0.71, 2.67, 0.8], [10.28, 0.98, 4.27], [10.57, 9.63, 9.45], [3.19, 3.65, 2.2], [7.64, 10.43, 8.78], [3.53, 7.85, 10.27], [6.48, 2.75, 9.26], [7.14, 4.52, 6.86], [9.97, 3.56, 5.95], [2.31, 10.58, 0.11], [5.24, 8.67, 7.51], [3.88, 3.88, 7.53], [5.62, 0.29, 6.89], [9.73, 6.77, 4.83], [0.82, 7.8, 0.85], [3.41, 8.87, 2.32], [3.17, 9.91, 5.23], [8.37, 9.63, 5.71], [2.46, 10.89, 8.03], [5.91, 10.33, 3.74], [5.9, 4.54, 3.09], [8.05, 0.24, 2.45], [4.79, 7.39, 4.58], [8.19, 4.69, 0.35], [0.54, 8.5, 6.7], [9.28, 1.51, 10.27], [3.41, 2.46, 10.29], [8.77, 7.4, 7.71], [10.77, 10.71, 1.35], [10.49, 0.45, 7.3], [9.89, 3.98, 9.13], [8.47, 7.72, 10.72], [0.47, 4.18, 3.65], [8.8, 3.19, 2.66], [9.75, 5.22, 0.75]], "Si": [[1.48, 9.03, 5.23], [0.3, 10.76, 3.16], [0.24, 2.57, 4.81], [10.39, 3.81, 2.02], [9.3, 0.37, 5.81], [3.98, 10.24, 7.02], [2.91, 0.84, 4.45], [9.42, 0.16, 8.92], [7.43, 6.16, 10.39], [1.33, 1.33, 7.29], [3.86, 9.26, 0.53], [4.95, 5.65, 4.12], [9.53, 8.03, 6.17], [10.66, 5.22, 5.14], [0.66, 9.93, 7.92], [2.28, 4.38, 3.51], [1.17, 6.92, 7.57], [9.67, 7.9, 3.41], [2.37, 3.51, 0.58], [3.58, 3.03, 5.75], [8.3, 3.2, 9.91], [9.05, 0.19, 0.83], [4.33, 7.69, 6.27], [7.54, 6.11, 7.65], [6.24, 0.32, 1.99], [1.93, 6.91, 10.46], [6.88, 9.71, 7.18], [2.69, 3.57, 9.0], [7.24, 3.79, 1.95], [6.26, 0.83, 8.66], [4.43, 9.11, 3.86], [7.53, 9.61, 10.58], [1.38, 0.9, 1.23], [8.15, 3.32, 5.94], [9.86, 7.12, 1.15], [5.24, 2.16, 10.7], [10.86, 2.54, 10.0], [0.66, 9.61, 0.09], [10.89, 3.9, 7.56], [5.97, 0.88, 5.14], [10.9, 5.22, 10.08], [3.22, 0.56, 9.77], [4.81, 3.03, 2.85], [8.66, 1.63, 3.53], [5.79, 4.18, 8.15], [2.86, 5.25, 6.63], [4.53, 7.38, 8.81], [7.81, 9.69, 3.77], [1.7, 8.38, 2.37], [9.73, 7.91, 9.23]]}}, "density": {"method": "It's an input.", "g_per_cm3": 2.54}, "pressure": {"method": "The static pressure at that density, in r²SCAN+rVV10 by our DFT code.", "known_error": "It was within 1.5 GPa of VASP's in 19 films. It depends on the quench, and isn't a prediction of a deposited film's stress.", "caution": "Some of these results are doubtful; see the notes after them.", "gpa": -11.6, "notes_on_the_results": {"caution": ["At this density the quenched network is strongly stretched, so the values below aren't those of a film that is free of stress."]}}, "thermal_conductivity": {"method": "Calculated by the harmonic theory of Allen and Feldman, in r²SCAN+rVV10 without spin, by our plane-wave PAW DFT code. That relaxed the cell's atoms again at its volume, to 0.003 eV/Å, and found its force constants by perturbation theory, at 500 eV and the k-point (¼, ¼, ¼). They were interpolated to 4×4×4 wavevectors. The long-ranged forces of the Born charges are left out in this cell, where the filled and empty levels at that k-point, which may be a defect's, lie within 0.5 eV, and the levels there are smeared by 0.05 eV. A mode's diffusivity sums its couplings to the others by the heat flux, and we gave that sum's delta function a Gaussian's standard deviation of 1.6 meV, which is four spacings of the lower half of the modes. The modes have Bose–Einstein statistics, and the structure is frozen at every temperature. Anharmonicity, the long free paths of sound waves, any electrons' heat and a film's interfaces are left out.", "known_error": "It failed its check, and can read far too low. For 17 films of silicon nitride, silicon and carbon at room temperature, it gave a median 0.7 of the measured value, and 0.4 to 1.0 for eight in ten. It told them apart no better than one constant does. Hydrogenated silicon came out at a third of the measured value, and a bulk diamond-like carbon at under a tenth. Three carbon films read 0.8 to 1.5 at room temperature, and 0.4 to 0.9 at 100 K.", "cautions": ["Some of these results are doubtful; see the notes after them."], "at_300_k_w_per_m_k": 1.29, "along_x_y_and_z_at_300_k_w_per_m_k": [1.26, 1.18, 1.42], "by_temperature_w_per_m_k": {"100 K": 0.534, "150 K": 0.841, "200 K": 1.05, "250 K": 1.19, "300 K": 1.29, "400 K": 1.4, "500 K": 1.46, "600 K": 1.5}, "notes_on_the_results": {"cautions": ["In this cell, halving or doubling the Gaussian changes the value at 300 K by 12%.", "In this cell, halving or doubling the Gaussian changes the value at 100 K by 24%."]}}, "run_times": ["r²SCAN+rVV10 relaxation, perturbation theory and Allen–Feldman sums in our DFT code (100 atoms): 488 s on 16 vCPUs (AMD EPYC)."]}